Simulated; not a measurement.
{"formula": "Cs2S", "space_group": "Pnma", "property": "electric field gradients and quadrupole couplings", "method": {"name": "r²SCAN+rVV10", "program": "dft", "known_error": "In our tests on 74 crystals, 83 quadrupole couplings of various elements lay typically 10% from the measured ones, and within 25% four times in five, though small ones can be far off."}, "notes": ["The gradients are for atoms at rest. Vzz is the tensor's principal value of largest size. A coupling is the size of eQVzz/h, for the isotope's tabulated quadrupole moment Q (Stone, IAEA, INDC(NDS)-0833, 2021). A site's number counts its element's sites in the structure's order.", "The remaining notes are on the crystal's structure and ground state.", "The gap in r²SCAN+rVV10 is typically 20 to 30% too narrow, by our tests."], "caution": "Some of these results are doubtful; see the notes after them.", "values": {"sites": {"Cs1": {"Vzz_1e21_V_per_m2": -4.88, "asymmetry": 1.0, "isotope": "133Cs", "quadrupole_coupling_size_MHz": 0.405, "highest_NQR_line_MHz": 0.077}, "Cs2": {"Vzz_1e21_V_per_m2": -6.93, "asymmetry": 0.25, "isotope": "133Cs", "quadrupole_coupling_size_MHz": 0.575, "highest_NQR_line_MHz": 0.122}, "S": {"Vzz_1e21_V_per_m2": 0.8, "asymmetry": 0.66, "Vzz_axis": "at 64° to its shortest bond (to Cs)", "isotope": "33S", "quadrupole_coupling_size_MHz": 1.34, "highest_NQR_line_MHz": 0.718}}}, "structure": {"cell": {"a": 8.416, "b": 5.356, "c": 10.377}, "sites": [["Cs", "4c", 0.0268, 0.25, 0.1769], ["Cs", "4c", 0.1495, 0.25, 0.5731], ["S", "4c", 0.2419, 0.25, 0.8897]], "relaxed_in": "r²SCAN+rVV10", "starting_structure": "a measured one from the Crystallography Open Database"}, "ground_state": {"method": "r²SCAN+rVV10", "program": "dft", "energy_above_hull_meV_per_atom": 0, "magnetic_order": "none"}, "notes_on_the_results": {"notes": ["By Löwdin's projections, S's p orbital along the axis of Vzz holds 1.59 electrons, and the two across it 1.59 each on average. These counts move charge from anions to cations, so they compare only between sites with like neighbours, and to about 0.03 electron. In our tests an imbalance of under 0.2 electron followed the gradient poorly.", "Where the asymmetry is near 1, Vzz's sign and axis say little."]}, "run_times": {"this_property": ["r²SCAN+rVV10 single point with electric field gradients (12 atoms, 90 k-points): 28 s on 4 vCPUs (AMD EPYC).", "r²SCAN+rVV10 single point (12 atoms, 90 k-points): 28 s on 4 vCPUs (AMD EPYC).", "Together these used 3.7 vCPU-minutes."]}}